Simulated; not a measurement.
{"formula": "BaMgTe2O7", "space_group": "Ama2", "property": "Bader charges", "method": {"name": "r²SCAN, with Bader's analysis of the density", "program": "our DFT code", "known_error": "In our tests on over 100 crystals, our DFT code's and VASP's mean charges of an element differed by 0.01 e in the median, and by about 0.3 e at most, in perchlorates, where our DFT code's match a calculation with all the electrons."}, "notes": ["Sites are numbered by element in the order of the structure's list, and are given only where an element's atoms differ by 0.05 e or more.", "A Bader charge is not an oxidation state: in a salt it's usually smaller, and in an alloy it also counts how the atoms share the space.", "Our own script averages the atoms' charges, and gives any maximum of the density on a bond between two like atoms of a non-metal or metalloid to those atoms.", "The values leave out spin–orbit coupling.", "The remaining notes are on the crystal's structure and ground state.", "The gap in r²SCAN is typically 20 to 30% too narrow, by our tests."], "values": {"mean_charges_e": {"Ba": 1.68, "Mg": 1.76, "Te": 2.87, "O": -1.31}, "charges_of_unlike_sites_e": {"Te1": 3.4, "Te2": 2.33, "O1": -1.23, "O2": -1.26, "O3": -1.33, "O4": -1.32, "O5": -1.36}, "mean_basin_volumes_Å3": {"Ba": 24.0, "Mg": 5.0, "Te": 13.0, "O": 14.4}}, "structure": {"cell": {"a": 5.579, "b": 15.279, "c": 7.324}, "sites": [["Ba", "4b", 0.25, 0.2088, 0], ["Mg", "4b", 0.25, 0.1175, 0.4856], ["Te", "4b", 0.25, 0.4221, 0.7383], ["Te", "4b", 0.25, 0.4263, 0.2553], ["O", "4a", 0, 0, 0.125], ["O", "4b", 0.25, 0.364, 0.4975], ["O", "4b", 0.25, 0.4857, 0.9641], ["O", "8c", 0.0057, 0.1439, 0.6879], ["O", "8c", 0.0061, 0.3444, 0.8089]], "relaxed_in": "r²SCAN", "starting_structure": "a measured one from the Crystallography Open Database"}, "ground_state": {"method": "r²SCAN", "program": "our DFT code", "energy_above_hull_meV_per_atom": 0, "magnetic_order": "none"}, "run_times": {"this_property": ["Our DFT code, r²SCAN single point with Bader charges (22 atoms, 120 k-points): 49 s on 4 vCPUs (AMD EPYC)."]}}